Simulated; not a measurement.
{"formula": "Mn2PdCuN", "space_group": "P4/mmm", "property": "plasma frequency and Fermi velocity", "method": {"name": "r²SCAN", "program": "The DFT code and BoltzTraP2 26.3.1", "known_error": "In our tests on 28 metals, its plasma frequencies missed the measured ones by 13% in the median and were mostly too high, most of all in the magnets Fe and FeSn, at 1.7 and 2.6 times the measured."}, "notes": ["BoltzTraP2 interpolated the bands from 225 irreducible k-points. The sums over the Fermi surface are at 300 K, without spin–orbit coupling. The plasma frequency is Drude's, unscreened. All electrons are taken to have one mean free path λ, which isn't calculated. Correlations that make electrons heavier are left out.", "These are the figures of the magnetic order that is given, and can change much with that order.", "The remaining notes are on the crystal's structure and ground state.", "r²SCAN can give a metal moments that are too large, or that the real one lacks, and can choose the wrong order.", "r²SCAN's large moments on Mn made several metals' volumes over 5% too large in our tests."], "structure": {"cell": {"a": 3.983, "c": 3.857}, "sites": [["Mn", "2e", 0, 0.5, 0.5], ["Pd", "1a", 0, 0, 0], ["Cu", "1c", 0.5, 0.5, 0], ["N", "1d", 0.5, 0.5, 0.5]], "relaxed_in": "r²SCAN", "starting_structure": "a calculated one from the Alexandria database"}, "values": {"plasma_frequency_eV": 2.33, "rms_fermi_velocity_1e5_m_per_s": 3.04, "resistivity_times_mean_free_path_1e-16_ohm_m2": 33.4, "lowest_plasma_frequency_eV": 2.04, "highest_plasma_frequency_eV": 2.46, "resistivity_times_mean_free_path_along_best_axis_1e-16_ohm_m2": 31.2, "resistivity_times_mean_free_path_along_worst_axis_1e-16_ohm_m2": 34.6}, "ground_state": {"method": "r²SCAN", "program": "dft", "energy_above_hull_meV_per_atom": 76, "magnetic_order": "antiferromagnetic"}, "notes_on_the_results": {"notes": ["The plasma frequency is 2.46 eV in the ab plane and 2.04 along c, with a root mean square of 2.33. On their own k-mesh, these sums have 0.27 states per eV and atom at the Fermi level.", "The resistivity times λ is 34.6 × 10⁻¹⁶ Ω m² in the ab plane and 31.2 along c, with a harmonic mean of 33.4."]}, "run_times": {"this_property": ["r²SCAN single point with band energies, 5 runs (20 atoms, 500 k-points, spin-polarised): from 32 s (bands at 42 k-points) to 2.0 min (bands at 225 k-points) on 16 vCPUs, summing to 5.8 min.", "BoltzTraP2, band interpolation and Boltzmann transport, 3 runs (20 atoms): from 3 s (10 bands, 42 irreducible k-points) to 5 s (12 bands, 225 irreducible k-points) on 4 vCPUs (AMD EPYC), summing to 11 s.", "Together these used 93 vCPU-minutes."]}}